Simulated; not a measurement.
{"formula": "Y4CuGa3", "space_group": "P4/mmm", "property": "orbital make-up of the electronic states", "method": {"name": "r²SCAN, with Löwdin's projections of the states", "program": "our DFT code", "known_error": "In our tests on 61 crystals, our DFT code and VASP agreed within 0.05 eV on a centre and 1 point on a share nine times in ten, but another choice of orbitals often changes a share by 10 to 60% of itself, and typically moves a centre by 0.1 eV, or by 0.3 for an early metal's d and 0.7 for a metal's p."}, "notes": ["Our DFT code projects the states on free atoms' orbitals, made orthogonal by Löwdin's method, and our own script averages over energy, so counts and shares are approximate.", "A shell's centre is the mean energy of the middle 80% of its filled states, over all its element's atoms, and its marks are the means around their 10% and 90% points. Its count includes its share of the bonds, so a formally empty shell has one too.", "Energies are from the Fermi level, and states are counted down to −12 eV, or −17 for Y 4d, Ga 4s and Ga 4p. A shell may have gaps between its marks, so its centre is a mean and needn't be a level. Weight in a distant band can pull a mark far out, and the centre too.", "Densities of states are of both spins, and are converged to about 5%, except beside narrow peaks and in dips. Those at the Fermi level are averaged over about 0.1 eV, so beside a steep edge they take in its tail.", "The rest of the states lies in shells that aren't named, such as most elements' outer s, or in no orbital, as between the atoms. Most metals' empty p shells aren't projected on, so their neighbours' counts and shares take in part of that weight.", "The d shell of Y is wide enough to take in part of the neighbours' states, so its weight in the filled states and at the Fermi level can be too high."], "structure": {"cell": {"a": 5, "c": 7.144}, "sites": [["Y", "4i", 0, 0.5, 0.2465], ["Cu", "1a", 0, 0, 0], ["Ga", "1b", 0, 0, 0.5], ["Ga", "1c", 0.5, 0.5, 0], ["Ga", "1d", 0.5, 0.5, 0.5]], "relaxed_in": "r²SCAN", "starting_structure": "a calculated one from the Alexandria database"}, "values": {"filled_shells": {"Y 4d": {"electrons_per_atom": 2.1, "centre_eV": -2.11, "lower_mark_eV": -5.8, "upper_mark_eV": -0.3}, "Cu 3d": {"electrons_per_atom": 9.7, "centre_eV": -2.95, "lower_mark_eV": -3.1, "upper_mark_eV": -2.4}, "Ga 4s": {"electrons_per_atom": 1.2, "centre_eV": -6.41, "lower_mark_eV": -7.6, "upper_mark_eV": -3.8}, "Ga 4p": {"electrons_per_atom": 2.3, "centre_eV": -1.99, "lower_mark_eV": -4.6, "upper_mark_eV": -0.6}}, "states_at_the_fermi_level_per_eV_per_atom": 0.6, "mean_states_per_eV_per_atom_in_ranges_from_the_fermi_level": {"−1.5 to 0 eV": 0.58, "−0.3 to 0 eV": 0.55, "0 to 0.3 eV": 0.58, "0 to 1.5 eV": 0.79}, "shares_at_the_fermi_level_percent": {"Y 4d": 75, "Ga 4p": 13, "Cu 3d": 3, "Ga 4s": 2, "the rest": 7}, "states_at_the_fermi_level_per_eV_per_atom_of_its_element": {"Y 4d": 0.91, "Cu 3d": 0.15, "Ga 4s": 0.026, "Ga 4p": 0.21}}, "ground_state": {"method": "r²SCAN", "program": "our DFT code", "energy_above_hull_meV_per_atom": 81, "magnetic_order": "none"}, "notes_on_the_results": {"notes": ["Within 1.5 eV of the Fermi level the density of states, per eV and atom and averaged over about 0.1 eV, is highest (1.50) at +1.15 eV. Within 1.5 eV of the Fermi level it is lowest (0.36) at +0.65 eV."]}, "run_times": {"this_property": ["Our DFT code, r²SCAN single point with density of states (8 atoms, 245 k-points, 1,521-point k-mesh for the density of states): 41 s on 4 vCPUs (AMD EPYC)."]}}